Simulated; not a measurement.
{"formula": "MgAg4Bi", "space_group": "F-43m", "property": "optical response and colour of a metal", "method": {"name": "r²SCAN", "program": "dft", "known_error": "In our tests on 21 metals, its reflectance near 633 nm missed the measured one by 4 percentage points in the median, but by 19 to 28 in copper, TiN and AuAl₂, and in an earlier test by 38 in VN."}, "notes": ["The spectrum is that of independent particles, without local fields or spin–orbit coupling. The free electrons' damping isn't calculated, but taken as 0.1 eV. The transitions between bands are smeared by 0.1 eV, and their lifetimes, which would smooth peaks and dips, are left out.", "A reflectance is a flat surface's at normal incidence, and the colour is that of its mirror reflection in daylight. They and ε are means over polarisations. The film is free-standing and has that mean ε, and the sunlight is AM1.5G. The sphere is far smaller than the wavelength, and a value for a range is a mean over photon energy. The dip is the lowest clear local minimum from 390 to 750 nm, and its place is only rough.", "r²SCAN puts the filled d bands of Ag too high, so any transitions from them begin too low, in a true metal by some tenths of an eV.", "The lowest plasmon is taken as the first energy at which ε₁ rises through zero with an ε₂ under 2, or under 5 if that zero is sharp. The strongest peak of energy loss can lie far higher. Over 8 eV ε₁ often grazes zero, so the plasmon can be many eV wide, and another zero could have counted. Its energy hasn't been tested against measurement."], "values": {"unscreened_plasma_energy_of_free_electrons_eV": 5.55, "lowest_plasmon_eV": 9.87, "interband_onset_eV": null, "reflectance_percent": {"450 nm": 58, "550 nm": 66, "633 nm": 65, "650 nm": 64}, "permittivity_at_633_nm": {"ε1": -8.8, "ε2": 27}, "dip_in_reflectance": {"wavelength_nm": 460, "reflectance_percent": 56}, "interband_ε2": {"0.5 eV": 57, "0.75 eV": 25, "1 eV": 20, "1.25 eV": 26, "1.5 eV": 31, "2 eV": 26, "3 eV": 13, "5 eV": 3.8}, "plasmonic_quality_−ε1/ε2_at_633_nm": 0.33, "colour_CIELAB": {"L*": 84, "a*": -2, "b*": 6, "C*": 6}, "sunlight_absorbed_by_an_opaque_piece_percent": 35, "daylight_through_a_10_nm_film_percent": 20, "absorption_of_a_small_sphere_in_water_um2_per_um3": {"400 to 700 nm": 14, "700 to 1350 nm": 4.9}, "mean_interband_ε2_from_800_to_2500_nm": 30}, "structure": {"cell": {"a": 7.886}, "sites": [["Mg", "4a", 0, 0, 0], ["Ag", "16e", 0.6257, 0.6257, 0.6257], ["Bi", "4c", 0.25, 0.25, 0.25]], "relaxed_in": "r²SCAN", "starting_structure": "a calculated one from the Alexandria database"}, "ground_state": {"method": "r²SCAN", "program": "dft", "energy_above_hull_meV_per_atom": 85, "magnetic_order": "none"}, "notes_on_the_results": {"notes": ["The mean ε₁ first rises through zero at 1.17 eV, but with an ε₂ of 23 that is too damped to count as a plasmon. The lowest zero that is sharp, or has little loss, is the plasmon at 9.87 eV.", "Up to 8 eV, the mean ε₂ of the transitions between bands has local peaks of 65 at 0.6 eV and 32 at 1.6 eV. It is already over 1 at 0.3 eV, the lowest energy that is looked at, so no onset is given. A clear window, in which it stays under 1 just above the plasmon, is looked for only where the plasmon lies under 5 eV.", "The absorption of a small sphere of it in water has no strong, clear peak between 0.5 and 5 eV, but rises to 140 μm² per μm³ by 5 eV. The sphere's plasmon needs ε₁ near −3.5 and a small ε₂."]}, "run_times": {"this_property": ["r²SCAN single point with independent-particle optics (6 atoms, 8×8×8 k-mesh, 87 bands, k·p interpolation between the k-points): 53 s on 4 vCPUs (Intel Xeon)."]}}